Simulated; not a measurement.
{"formula": "AgAlSnTe4", "space_group": "I-4", "property": "refractive index and optical absorption", "method": {"name": "r²SCAN+rVV10 by independent particles, moved to HSE06's gap, without excitons, local fields, phonons or spin–orbit coupling", "program": "dft", "known_error": "In our tests on 54 crystals with direct gaps over 1.2 eV, it missed the refractive index measured below the gap by 3% on average, while Abbe numbers were about a quarter too high, and absorption near the edge was often only half the measured."}, "notes": ["If p, d or f levels of Te form a band edge, spin–orbit coupling mixes them, which can shrink the spread between polarisations.", "The onsets share the error of HSE06's gap. In our tests on 80 compounds of Cu or Ag, HSE06 missed the measured gap by 0.35 eV on average, and was usually too narrow.", "The remaining notes are on the crystal's structure and ground state.", "r²SCAN+rVV10 puts Cu's and Ag's filled d levels too high, so such a compound's gap is typically 0.6 to 1.1 eV too narrow, and can close.", "With spin–orbit coupling a gap in r²SCAN+rVV10 is usually too narrow, so it needn't be nearer the real one than the gap without."], "caution": "Some of these results are doubtful; see the notes after them.", "structure": {"cell": {"a": 6.252, "c": 11.812}, "sites": [["Ag", "2a", 0, 0, 0], ["Al", "2c", 0, 0.5, 0.25], ["Sn", "2b", 0, 0, 0.5], ["Te", "8g", 0.2382, 0.2608, 0.6424]], "relaxed_in": "r²SCAN+rVV10", "starting_structure": "a calculated one, made by putting other elements into a structure from the Materials Project or the Crystallography Open Database and relaxing it with the learned potential PET-OMat"}, "values": {"refractive_index_at_long_wavelengths": 3.05, "electronic_permittivity": 9.33, "refractive_index_at_589_nm": 4.09, "refractive_index_at_589_nm_by_polarisation": {"across c": 4.11, "along c": 4.07}, "birefringence_at_long_wavelengths": 0.018, "birefringence_at_589_nm": 0.039, "abbe_number": null, "onset_of_direct_absorption_at_1_per_μm_eV": 1.65, "onset_above_band_gap_eV": 0.46, "onset_of_direct_absorption_at_10_per_μm_eV": 1.98, "direct_absorption_at_589_nm_per_μm": 24, "efficiency_of_an_ideal_solar_cell_0.5_μm_thick_by_direct_absorption_percent": 19.2}, "ground_state": {"method": "r²SCAN+rVV10", "program": "dft", "energy_above_hull_meV_per_atom": 8, "magnetic_order": "none"}, "notes_on_the_results": {"notes": ["Every transition is moved up by 0.40 eV, which makes the least direct gap 1.61 eV, as in HSE06. The band gap in HSE06 is 1.19 eV, and without phonons nothing is absorbed between the two.", "The transition across r²SCAN+rVV10's least direct gap, at Γ, is allowed: its Kane energy 2|p|²/m is 5.25 eV, as a mean over polarisations (7.9 across c and 0.00 along c). That is summed over the 2 transitions within about 0.03 eV of the lowest.", "Some polarisation reaches 1 per μm at 1.63 eV, and at 1.87 eV all of them do, a spread of 0.24 eV. By axis, it is first reached at 1.63 eV across c and 1.87 eV along c.", "Up to 9 eV, the mean ε₂, smoothed, has peaks of 10 at 2.2 eV, 9.2 at 3.5 eV and 12 at 4.8 eV.", "Light of 589 nm lies above the direct gap, so the index there is the real part of a complex one, which we haven't tested and which can change fast with the wavelength. The mean index doesn't rise from 656 nm to 486, where it is 3.95 and 2.80, so it has no Abbe number.", "Sunlight (AM1.5G) offers 40.3 mA/cm² above the band gap of 1.19 eV, of which a film 500 nm thick on a mirror, with no reflection at its front, absorbs 23.5 by direct transitions. With only the radiative loss of a perfect absorber with that gap, a film's efficiency would be 19.2%. With so indirect a gap a real film also absorbs with a phonon's help, as silicon does, and could be far more efficient.", "Spin–orbit coupling, which is left out, narrows the least direct gap by 0.28 eV, and may move the onsets by as much."]}, "run_times": {"this_property": ["HSE06 single point with band energies (7 atoms, 75 k-points, bands at 4 k-points): 27 s on 16 vCPUs (AMD EPYC).", "HSE06 single point (7 atoms, 75 k-points): 46 s on 16 vCPUs (Intel Xeon).", "r²SCAN+rVV10 single point with independent-particle optics, 2 runs (7 atoms, 128 k-points): 42 s (1 k-point for the optics, 13 empty bands) and 2.9 min (41 empty bands) on 4 vCPUs (AMD EPYC).", "Together these used 34 vCPU-minutes."]}}